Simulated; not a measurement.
{"series": "AlN with 8 Zn on cation sites and 4 X on cation sites, in a cell of 48 formula units, stress-free", "what_changes": "the element X", "about": "These values are gathered from the members' own records, and the series may have further members that aren't given here. A pair of members is compared in the methods that have both. The methods disagree on it if two put it in opposite orders, each by more than any stated margin, and it's otherwise too close to tell if one is within that margin. Signs are counted likewise. A percentage is null where the mean size is within the margin. Agreement between methods doesn't show that they're right.", "quantities": [{"quantity": "the rock salt phase's energy over the wurtzite phase's, in meV per formula unit", "methods_and_checks": ["DFT, from structures that the learned potential PET-MAD proposed. Each semilocal functional has its own relaxations, and any other method is a single point on those of r²SCAN+rVV10. Rock salt's cations are always quasi-random. The nearest checks against measurements follow, for r²SCAN+rVV10. The dopant's share past which rock salt is lower than wurtzite, against where it first appears in films: 33% off on 4 values (mark 25%). This missed our marks. It's 49% against 35 to 40% in AlScN, 37% against 58% in ZnMgO, and 19% against 30% in AlCrN."], "members": [{"member": "Ta", "r²SCAN+rVV10": 329.7, "r²SCAN": 374.8, "PBEsol": 251.7, "LDA": 243.1, "HSE06": 329.8}, {"member": "V", "r²SCAN+rVV10": 351.6, "r²SCAN": 395.6, "PBEsol": 271.9, "LDA": 260.3, "HSE06": 366.1}], "agreement": {"margin": 2.0, "all methods": {"on_each_member's_sign": {"agree": 2, "disagree": 0}, "on_each_pair's_order": {"agree": 1, "disagree": 0}}, "r²SCAN against r²SCAN+rVV10": {"on_each_member's_sign": {"agree": 2, "disagree": 0}, "on_each_pair's_order": {"agree": 1, "disagree": 0}, "mean_difference": 44.6, "mean_absolute_difference_as_percent_of_the_mean_size": 13.1, "mean_absolute_difference_in_changes_between_members_as_percent_of_their_mean_size": 5.0}, "PBEsol against r²SCAN+rVV10": {"on_each_member's_sign": {"agree": 2, "disagree": 0}, "on_each_pair's_order": {"agree": 1, "disagree": 0}, "mean_difference": -78.9, "mean_absolute_difference_as_percent_of_the_mean_size": 23.1, "mean_absolute_difference_in_changes_between_members_as_percent_of_their_mean_size": 7.8}, "LDA against r²SCAN+rVV10": {"on_each_member's_sign": {"agree": 2, "disagree": 0}, "on_each_pair's_order": {"agree": 1, "disagree": 0}, "mean_difference": -89.0, "mean_absolute_difference_as_percent_of_the_mean_size": 26.1, "mean_absolute_difference_in_changes_between_members_as_percent_of_their_mean_size": 21.5}, "HSE06 against r²SCAN+rVV10": {"on_each_member's_sign": {"agree": 2, "disagree": 0}, "on_each_pair's_order": {"agree": 1, "disagree": 0}, "mean_difference": 7.3, "mean_absolute_difference_as_percent_of_the_mean_size": 2.1, "mean_absolute_difference_in_changes_between_members_as_percent_of_their_mean_size": 65.8}}}, {"quantity": "the wurtzite phase's gap, in eV", "methods_and_checks": ["DFT, from structures that the learned potential PET-MAD proposed. Each semilocal functional has its own relaxations, and any other method is a single point on those of r²SCAN+rVV10. The gap counts a defect's level. The nearest checks against measurements follow. The HSE06 gap, against AlScN, AlBN, AlYN and ZnMgO films: 12% off on 13 values (mark 10%); the changes are 39% off; 7 of 8 go the right way. This missed our marks."], "members": [{"member": "Ta", "r²SCAN+rVV10": 1.83, "r²SCAN": 1.86, "PBEsol": 1.54, "LDA": 1.5, "HSE06": 2.7}, {"member": "V", "r²SCAN+rVV10": 0.57, "r²SCAN": 0.58, "PBEsol": 0.44, "LDA": 0.4, "HSE06": 1.53}], "agreement": {"margin": 0.03, "all methods": {"on_each_member's_sign": {"agree": 2, "disagree": 0}, "on_each_pair's_order": {"agree": 1, "disagree": 0}}, "r²SCAN against r²SCAN+rVV10": {"on_each_member's_sign": {"agree": 2, "disagree": 0}, "on_each_pair's_order": {"agree": 1, "disagree": 0}, "mean_difference": 0.02, "mean_absolute_difference_as_percent_of_the_mean_size": 1.7, "mean_absolute_difference_in_changes_between_members_as_percent_of_their_mean_size": 1.6}, "PBEsol against r²SCAN+rVV10": {"on_each_member's_sign": {"agree": 2, "disagree": 0}, "on_each_pair's_order": {"agree": 1, "disagree": 0}, "mean_difference": -0.21, "mean_absolute_difference_as_percent_of_the_mean_size": 17.5, "mean_absolute_difference_in_changes_between_members_as_percent_of_their_mean_size": 12.7}, "LDA against r²SCAN+rVV10": {"on_each_member's_sign": {"agree": 2, "disagree": 0}, "on_each_pair's_order": {"agree": 1, "disagree": 0}, "mean_difference": -0.25, "mean_absolute_difference_as_percent_of_the_mean_size": 20.8, "mean_absolute_difference_in_changes_between_members_as_percent_of_their_mean_size": 12.7}, "HSE06 against r²SCAN+rVV10": {"on_each_member's_sign": {"agree": 2, "disagree": 0}, "on_each_pair's_order": {"agree": 1, "disagree": 0}, "mean_difference": 0.915, "mean_absolute_difference_as_percent_of_the_mean_size": 76.2, "mean_absolute_difference_in_changes_between_members_as_percent_of_their_mean_size": 7.1}}}, {"quantity": "the barrier to uniform reversal by the layered hexagonal structure, in meV per formula unit", "methods_and_checks": ["DFT, from structures that the learned potential PET-MAD proposed. Each semilocal functional has its own relaxations, and any other method is a single point on those of r²SCAN+rVV10. A barrier is its top over the starting state, so it leaves out the larger climb from any lower structure on the way. Barriers have no measured values. The nearest checks against measurements follow, for r²SCAN+rVV10. The steepest slope of a uniform reversal's energy against its polarisation, in stress-free cells, against alloy films' coercive fields: 4.0 times as large on 9 values (mark 50%). This missed our marks. In clamped AlScN it's 6 times. Films switch by nuclei and moving walls. That slope's relative changes, against those of coercive fields: the changes are 39% off; 12 of 14 go the right way. This met our marks."], "members": [{"member": "Ta", "r²SCAN+rVV10": 203.6, "r²SCAN": 214.4, "PBEsol": 172.0, "LDA": 170.5, "HSE06": 201.6}, {"member": "V", "note": "Its own record lists a doubt. The search for electronic states lowered the top of the route by the layered hexagonal structure by 0.06 eV a cell in r²SCAN+rVV10 and 0.06 eV a cell in r²SCAN. The lower energy is used, but the atoms weren't relaxed again in that state. In r²SCAN+rVV10 the top of the route by the layered hexagonal structure has almost no gap, for which the run's four k-points are few.", "r²SCAN+rVV10": 222.4, "r²SCAN": 233.7, "PBEsol": 189.9, "LDA": 186.2, "HSE06": 234.4}], "agreement": {"margin": 2.0, "all methods": {"on_each_member's_sign": {"agree": 2, "disagree": 0}, "on_each_pair's_order": {"agree": 1, "disagree": 0}}, "r²SCAN against r²SCAN+rVV10": {"on_each_member's_sign": {"agree": 2, "disagree": 0}, "on_each_pair's_order": {"agree": 1, "disagree": 0}, "mean_difference": 11.0, "mean_absolute_difference_as_percent_of_the_mean_size": 5.2, "mean_absolute_difference_in_changes_between_members_as_percent_of_their_mean_size": 2.7}, "PBEsol against r²SCAN+rVV10": {"on_each_member's_sign": {"agree": 2, "disagree": 0}, "on_each_pair's_order": {"agree": 1, "disagree": 0}, "mean_difference": -32.0, "mean_absolute_difference_as_percent_of_the_mean_size": 15.0, "mean_absolute_difference_in_changes_between_members_as_percent_of_their_mean_size": 4.8}, "LDA against r²SCAN+rVV10": {"on_each_member's_sign": {"agree": 2, "disagree": 0}, "on_each_pair's_order": {"agree": 1, "disagree": 0}, "mean_difference": -34.7, "mean_absolute_difference_as_percent_of_the_mean_size": 16.3, "mean_absolute_difference_in_changes_between_members_as_percent_of_their_mean_size": 16.5}, "HSE06 against r²SCAN+rVV10": {"on_each_member's_sign": {"agree": 2, "disagree": 0}, "on_each_pair's_order": {"agree": 1, "disagree": 0}, "mean_difference": 5.0, "mean_absolute_difference_as_percent_of_the_mean_size": 3.3, "mean_absolute_difference_in_changes_between_members_as_percent_of_their_mean_size": 74.5}}}, {"quantity": "the barrier on the lowest free path found, in meV per formula unit", "methods_and_checks": ["DFT, from structures that the learned potential PET-MAD proposed. Each semilocal functional has its own relaxations, and any other method is a single point on those of r²SCAN+rVV10. A barrier is its top over the starting state, so it leaves out the larger climb from any lower structure on the way. On a free path the rows of atoms needn't reverse in step, so its barrier depends on the cell's size. The main method is r²SCAN+rVV10. The other methods have only the saddle that is highest in the main one. Barriers have no measured values. The nearest checks against measurements follow, for r²SCAN+rVV10. The steepest slope of a uniform reversal's energy against its polarisation, in stress-free cells, against alloy films' coercive fields: 4.0 times as large on 9 values (mark 50%). This missed our marks. In clamped AlScN it's 6 times. Films switch by nuclei and moving walls. That slope's relative changes, against those of coercive fields: the changes are 39% off; 12 of 14 go the right way. This met our marks."], "members": [{"member": "Ta", "r²SCAN+rVV10": 82.4, "r²SCAN": 78.7, "PBEsol": 78.6, "LDA": 81.8, "HSE06": 77.8}, {"member": "V", "r²SCAN+rVV10": 89.0, "r²SCAN": 85.4, "PBEsol": 85.5, "LDA": 89.4, "HSE06": 85.2}], "agreement": {"margin": 2.0, "all methods": {"on_each_member's_sign": {"agree": 2, "disagree": 0}, "on_each_pair's_order": {"agree": 1, "disagree": 0}}, "r²SCAN against r²SCAN+rVV10": {"on_each_member's_sign": {"agree": 2, "disagree": 0}, "on_each_pair's_order": {"agree": 1, "disagree": 0}, "mean_difference": -3.65, "mean_absolute_difference_as_percent_of_the_mean_size": 4.3, "mean_absolute_difference_in_changes_between_members_as_percent_of_their_mean_size": 1.5}, "PBEsol against r²SCAN+rVV10": {"on_each_member's_sign": {"agree": 2, "disagree": 0}, "on_each_pair's_order": {"agree": 1, "disagree": 0}, "mean_difference": -3.65, "mean_absolute_difference_as_percent_of_the_mean_size": 4.3, "mean_absolute_difference_in_changes_between_members_as_percent_of_their_mean_size": 4.5}, "LDA against r²SCAN+rVV10": {"on_each_member's_sign": {"agree": 2, "disagree": 0}, "on_each_pair's_order": {"agree": 1, "disagree": 0}, "mean_difference": -0.1, "mean_absolute_difference_as_percent_of_the_mean_size": 0.6, "mean_absolute_difference_in_changes_between_members_as_percent_of_their_mean_size": 15.2}, "HSE06 against r²SCAN+rVV10": {"on_each_member's_sign": {"agree": 2, "disagree": 0}, "on_each_pair's_order": {"agree": 1, "disagree": 0}, "mean_difference": -4.2, "mean_absolute_difference_as_percent_of_the_mean_size": 4.9, "mean_absolute_difference_in_changes_between_members_as_percent_of_their_mean_size": 12.1}}}]}